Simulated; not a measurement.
{"material": "amorphous Al₆₉Ti₃₁ oxide", "nominal_atomic_percent": {"Al": 25.99, "O": 62.34, "Ti": 11.68}, "how_its_cells_were_made": "The learned potential PET-MAD-S 1.6 cooled 6 melts of about 100 atoms (starting temperature 2900 to 3600 K) at 64 to 80 K/ps, with its pressure corrected to DFT's, to 45% of their starting temperature, and then to 300 K in a few ps. VASP, in r²SCAN+rVV10 without spin, then relaxed each glass's atoms and volume at 0 K. Springs kept the hot anions from pairing. So fast a quench leaves more disorder than a real glass has, and the composition may really crystallise or unmix.", "cell": "Number 1 of 6. One cell's values scatter about the glass's.", "atoms_in_the_cell": {"Al": 26, "O": 63, "Ti": 12}, "structure": {"method": "A learned potential's quench, last relaxed in r²SCAN+rVV10 by our DFT code.", "cubic_cell_side_angstrom": 10.327, "positions_angstrom": {"Al": [[7.05, 6.4, 0.76], [5.07, 2.43, 5.24], [8.39, 9.65, 6.86], [3.67, 7.92, 4.88], [8.77, 9.9, 3.66], [4.9, 1.31, 2.35], [5.44, 5.36, 3.69], [1.01, 9.4, 5.12], [8.95, 6.37, 6.18], [0.3, 1.95, 0.19], [1.74, 6.1, 4.22], [8.96, 4.36, 1.01], [8.12, 2.1, 8.89], [5.39, 9.01, 7.48], [3.98, 5.16, 6.04], [9.8, 2.1, 6.67], [5.97, 9.96, 4.69], [2.51, 2.78, 9.36], [2.33, 8.67, 7.73], [3.01, 7.25, 1.63], [1.0, 9.12, 10.13], [9.51, 2.45, 3.54], [6.99, 9.46, 9.88], [2.38, 1.34, 6.88], [4.02, 9.71, 0.03], [7.48, 1.31, 1.35]], "O": [[0.92, 2.12, 3.53], [3.92, 3.53, 10.25], [5.59, 1.24, 4.06], [7.24, 4.62, 0.95], [1.56, 8.05, 1.14], [0.67, 8.43, 8.48], [2.62, 9.5, 9.37], [8.88, 2.41, 5.17], [3.26, 1.66, 8.31], [5.94, 7.4, 7.71], [8.81, 0.93, 7.57], [0.3, 6.41, 3.26], [3.89, 8.81, 6.6], [4.74, 6.46, 5.12], [1.86, 10.06, 3.64], [4.72, 8.99, 3.94], [9.08, 8.01, 6.77], [9.51, 4.93, 5.23], [1.12, 2.44, 6.17], [6.09, 0.02, 1.65], [7.49, 5.42, 6.77], [8.97, 2.58, 0.35], [9.58, 10.0, 5.23], [7.67, 0.73, 10.03], [7.85, 6.38, 9.36], [4.5, 4.01, 4.76], [6.12, 6.67, 2.53], [6.66, 3.12, 9.13], [4.3, 8.33, 1.16], [2.04, 4.48, 3.21], [4.71, 4.54, 2.24], [8.26, 7.0, 4.6], [10.17, 4.86, 10.16], [1.81, 7.76, 5.3], [1.66, 10.08, 6.65], [9.03, 3.37, 7.71], [2.27, 4.96, 5.58], [7.95, 8.98, 8.52], [8.72, 6.28, 1.69], [0.71, 2.34, 8.87], [5.35, 9.66, 9.16], [3.44, 1.89, 5.57], [3.6, 0.56, 1.3], [8.6, 1.12, 2.74], [7.18, 9.24, 3.68], [9.84, 8.94, 2.78], [9.3, 3.9, 2.66], [2.83, 5.74, 0.73], [7.05, 4.6, 4.17], [4.63, 4.98, 7.65], [6.4, 2.77, 6.28], [3.06, 6.96, 3.33], [5.43, 5.72, 9.98], [9.99, 5.98, 7.68], [3.35, 2.28, 2.95], [6.08, 2.4, 1.52], [6.95, 8.19, 0.77], [0.76, 0.36, 0.8], [1.75, 2.73, 0.84], [6.56, 9.82, 6.34], [9.64, 8.31, 0.12], [2.98, 7.06, 8.43], [2.11, 4.42, 8.63]], "Ti": [[1.97, 0.93, 2.34], [7.71, 3.85, 5.75], [3.51, 5.6, 9.18], [5.78, 3.75, 0.22], [5.89, 8.5, 2.34], [0.2, 4.44, 8.5], [8.81, 5.68, 3.63], [3.07, 4.08, 1.71], [6.38, 5.85, 8.23], [2.26, 3.13, 4.56], [10.15, 7.56, 1.79], [9.27, 7.6, 8.68]]}}, "density": {"method": "The volume that VASP's r²SCAN+rVV10 gave after the learned potential's quench.", "known_error": "It was 4% from the measured density (root mean square) in 45 oxide glasses and dense films.", "g_per_cm3": 3.44}, "thermal_conductivity": {"method": "Calculated by the harmonic theory of Allen and Feldman, in r²SCAN+rVV10 without spin, by our plane-wave PAW DFT code. That relaxed the cell's atoms again at its volume, to 0.003 eV/Å, and found its force constants by perturbation theory, at 500 eV and Γ. They were interpolated to 4×4×4 wavevectors, with the long-ranged forces of the Born charges. A mode's diffusivity sums its couplings to the others by the heat flux, and we gave that sum's delta function a Gaussian's standard deviation of 1.4 meV, which is four spacings of the lower half of the modes. The modes have Bose–Einstein statistics, and the structure is frozen at every temperature. Anharmonicity, the long free paths of sound waves, any electrons' heat and a film's interfaces are left out.", "known_error": "It usually reads low, and it failed its check on films. For about 55 bulk oxide glasses at room temperature, it gave a median 0.8 of the measured value, and 0.65 to 1.1 for eight in ten. About a quarter of those were measured as diffusivities, which we multiplied by our own heat capacities. For 19 oxide and nitride films the median was 0.8 too, but that range was 0.5 to 1.6, and it predicted the changes between one laboratory's films no better than assuming none. In–Zn and In–Ga–Zn oxides read 0.45 to 0.75, and no oxide of Hf or Zr could be checked. Other temperatures are nearly unchecked, and the cold values can be much lower still, as Si₃N₄'s was at 100 K.", "at_300_k_w_per_m_k": 1.31, "along_x_y_and_z_at_300_k_w_per_m_k": [1.3, 1.28, 1.37], "by_temperature_w_per_m_k": {"100 K": 0.515, "150 K": 0.806, "200 K": 1.03, "250 K": 1.19, "300 K": 1.31, "400 K": 1.47, "500 K": 1.56, "600 K": 1.61}}, "dielectric_response": {"method": "Perturbation theory in r²SCAN+rVV10 by our DFT code, on a shifted 2×2×2 mesh, with the ions' part from the harmonic modes at Γ. One soft mode can dominate that part in a cell.", "known_error": "These weren't themselves checked against measurements. In 356 oxide cells both constants were a median 2% above those of a method in VASP, whose static constant erred by about 25% against measured oxides. That one was 1.6 to 1.8 times too high for five of nine films with much La or Zr, and only 0.4 to 0.6 of the four highest measured constants, those of Nb₂O₅, SrTa₂O₆, LaLuO₃ and a bismuth borate.", "electronic_dielectric_constant": 3.62, "static_dielectric_constant": 13.2, "mean_born_charges_e": {"Al": 2.98, "O": -2.05, "Ti": 4.34}}, "run_times": ["r²SCAN+rVV10 relaxation, perturbation theory with a field and Allen–Feldman sums in our DFT code (101 atoms): 382 s on 16 vCPUs (AMD EPYC)."]}